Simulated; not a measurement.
{"material": "amorphous SiO₂/largely crystalline HfO₂ with an oxide layer of 75% Sr and 25% Li", "family": "dipole layers between amorphous silica and largely crystalline hafnia", "design": {"dopant": "Sr", "codopant": "Li", "share": 25}, "added_cations_1e14_per_cm2": {"Li": 1.81, "Sr": 5.44}, "method": "Learned potentials made this structure. NEP89 quenched the two films, and PET-MAD relaxed them, and then, with every mass set to 25 u, melted the middle of the stack at 5000 K, held it at 3200 K for 4.5 ps, cooled it to 1400 K in 9 ps and then to 100 K, and relaxed it. r²SCAN at 500 eV (PAW, Γ point, dipole correction) then relaxed it for up to 12 steps, towards 0.12 eV/Å. Atoms tagged 0 stayed where the potentials put them, and those tagged 2 moved as one body. The undoped stacks' and crystalline oxides' values were calculated beforehand in the DFT code, with the same PAW files. A threshold shift is the vacuum step of a blank, which is the same stack with a layer of HfO₂, less this stack's.", "check_against_measurements": "This method missed its check: for six elements, differences between mean shifts were 0.32 V off, where 0.25 was allowed and predicting no change gives 0.44. That supports a large change's direction, and not its size. The other quantities are unchecked. No measured shift was compared for Li. Measured with Sr alone, in other stacks: the most negative of five caps of unknown dose (Kirsch et al., Applied Physics Letters, 2008), whose shifts were 0.25 to 0.6 V in size (Sivasubramani et al., VLSI Symposium 2007).", "limits": "There is no silicon channel, gate metal or fixed charge, and the layer was put at the interface by hand. The potentials have no explicit long-range electrostatics. PET-MAD's energies favour large dipoles more than r²SCAN's do, so it probably exaggerates differences between layers. The slab's free faces can set its gap. The melt's height is fixed by an assumed volume for each oxide, which the added thickness mostly repeats.", "note": "This is one small glass. Its step scatters from glass to glass by 0.6 to 1.2 V, depending on the layer, so only the mean of many is a prediction. A state's shares are as the DFT code divides it among the atoms, and another division would give other shares.", "zero_of_the_shifts": "The blank only adds HfO₂ to HfO₂, which should shift nothing, yet its vacuum step lies 0.26 ± 0.05 V from that of the stack with no layer, for an unknown cause. So the zero of these shifts is unsure by about that much, and those from the blank were mostly more negative than the measured ones.", "threshold_shift_of_all_cells_V": {"mean": -1.219, "standard_error": 0.075, "cells": 128, "mean_from_the_stack_with_no_layer": -0.954}, "r2SCAN": {"vacuum_step_hafnia_less_silica_eV": -0.052, "slab_gap_eV": 3.829, "highest_filled_state_shares": {"O": 0.94, "Si": 0.01, "Hf": 0.04, "Sr": 0.01, "Li": 0.0}, "lowest_empty_state_shares": {"O": 0.63, "Si": 0.13, "Hf": 0.03, "Sr": 0.17, "Li": 0.04}, "threshold_shift_V": -1.238, "largest_force_left_eV_per_angstrom": 0.116, "dopants": {"Li": {"effective_coordination_number": 3.11, "oxygen_bond_angstrom": 1.931, "share_of_its_oxygens_on_Si": 1.0, "share_of_its_oxygens_on_Hf": 0.0}, "Sr": {"effective_coordination_number": 4.55, "oxygen_bond_angstrom": 2.475, "share_of_its_oxygens_on_Si": 0.56, "share_of_its_oxygens_on_Hf": 0.56}}, "Si_O_Si_bridges": 44, "oxygens_on_one_Si": 9, "O_O_bonds": 0}, "structure_from_the_learned_potentials": {"cell_angstrom": [10.5, 10.5, 29.0], "elements": "O Si O Si O O O Si Si Si Si O O O O O O O Si O O O O O O O O Si Si O O O Si Si Si Si O O O O O Si O Si Si O O Si O O O Si Si Si O O Si O O O O O O O O O O Si Si O O Si O O O Hf Hf O O O O Hf Hf O O Hf O O O Hf Hf O Hf O O O O O O Hf Hf Hf O Hf Hf O O O O O O O O O Hf Hf Hf O O O O Hf Hf O O O Hf O O Hf O Hf Hf O Hf O O O O Hf O O O O Sr O Sr Sr Sr Li O Sr Sr Li O O O O O", "tags": "000111001000100001110011001000101100001100001110000111111100111110111110122111221122221221111121112222111211111111122221222222111121212122122222111111111111111", "positions_angstrom": [[5.39, 8.342, 5.987], [2.246, 3.444, 6.07], [2.34, 6.485, 8.055], [2.165, 8.883, 11.74], [8.882, 5.328, 10.678], [3.484, 8.388, 12.585], [1.194, 2.421, 5.353], [0.856, 8.887, 6.569], [7.705, 4.28, 10.242], [4.861, 2.137, 6.685], [2.404, 6.354, 6.425], [0.125, 1.775, 7.678], [9.508, 9.387, 10.791], [1.341, 10.381, 6.131], [5.27, 7.155, 8.302], [6.27, 3.005, 6.697], [5.158, 4.375, 8.545], [4.227, 1.535, 10.601], [2.704, 1.474, 11.063], [4.103, 6.151, 11.489], [3.773, 2.955, 5.778], [7.704, 4.504, 8.581], [6.021, 7.439, 12.826], [4.674, 3.99, 12.979], [3.962, 6.274, 6.057], [1.108, 8.76, 8.166], [2.319, 8.031, 10.357], [6.443, 4.4, 7.55], [5.823, 9.786, 6.6], [7.312, 9.922, 6.011], [7.461, 0.35, 10.43], [1.628, 7.661, 5.83], [4.866, 4.714, 11.557], [7.184, 1.764, 11.15], [0.986, 2.712, 8.658], [5.941, 8.342, 9.158], [6.418, 5.698, 6.558], [5.719, 9.681, 8.229], [2.434, 10.445, 11.49], [10.156, 0.639, 12.725], [4.353, 1.982, 8.236], [0.433, 1.247, 6.174], [5.031, 0.62, 6.127], [8.786, 10.09, 6.564], [9.859, 9.617, 12.418], [5.104, 8.432, 10.531], [0.767, 8.679, 12.504], [1.553, 7.498, 9.068], [9.752, 8.802, 6.301], [9.444, 0.815, 5.712], [1.853, 4.984, 5.735], [3.371, 3.183, 13.666], [10.457, 5.229, 10.295], [4.794, 7.589, 11.906], [2.534, 2.319, 12.467], [2.334, 4.286, 14.173], [7.957, 9.42, 14.922], [6.337, 2.648, 10.0], [0.121, 3.906, 9.305], [8.699, 10.322, 8.179], [7.527, 8.334, 9.454], [3.927, 3.939, 10.466], [6.427, 4.883, 11.143], [0.295, 6.607, 9.509], [1.611, 1.933, 9.957], [2.088, 3.343, 7.669], [0.834, 4.995, 11.598], [8.369, 9.733, 9.687], [4.769, 2.824, 9.54], [8.394, 2.915, 11.019], [6.626, 1.624, 12.616], [5.295, 6.881, 6.7], [6.326, 9.488, 14.781], [7.86, 0.62, 23.643], [7.532, 9.37, 21.83], [5.086, 5.804, 19.523], [8.958, 2.233, 19.716], [1.032, 7.66, 20.014], [10.301, 0.625, 23.592], [5.004, 9.377, 21.633], [1.186, 4.158, 19.985], [2.209, 7.913, 18.16], [1.17, 4.12, 22.118], [2.609, 4.119, 23.645], [5.051, 7.625, 23.592], [9.006, 5.87, 23.218], [7.404, 2.54, 18.483], [7.86, 4.12, 23.647], [2.283, 2.37, 21.831], [1.685, 2.394, 19.098], [7.752, 7.561, 17.93], [6.536, 5.905, 18.036], [7.863, 4.419, 17.754], [5.992, 0.577, 19.956], [2.61, 0.619, 23.645], [10.278, 2.406, 18.307], [3.752, 9.678, 17.963], [4.14, 4.332, 18.601], [7.532, 2.372, 21.831], [3.755, 5.87, 23.22], [3.756, 9.369, 23.218], [6.42, 4.122, 22.12], [6.169, 8.873, 17.689], [10.428, 5.848, 19.342], [10.26, 9.445, 19.58], [2.282, 9.37, 21.83], [5.277, 1.956, 17.204], [3.862, 7.465, 19.31], [6.345, 7.659, 19.975], [1.389, 6.084, 17.97], [4.039, 2.186, 14.724], [6.205, 4.144, 20.089], [8.861, 0.263, 19.256], [9.08, 7.804, 19.349], [5.337, 2.453, 19.211], [1.169, 0.62, 22.119], [9.006, 2.371, 23.22], [10.301, 4.126, 23.589], [10.255, 2.377, 21.634], [9.134, 5.978, 17.616], [7.861, 7.62, 23.644], [1.17, 7.62, 22.116], [9.006, 9.37, 23.219], [2.61, 7.619, 23.643], [10.254, 9.38, 21.633], [10.254, 5.879, 21.633], [5.149, 9.264, 19.443], [3.795, 10.129, 15.367], [1.008, 0.697, 20.028], [4.82, 8.519, 16.131], [2.282, 5.869, 21.83], [3.628, 0.982, 16.852], [6.42, 7.62, 22.119], [3.524, 1.598, 19.089], [6.419, 0.62, 22.118], [8.258, 8.183, 15.996], [7.533, 5.87, 21.832], [10.301, 7.625, 23.589], [0.776, 9.334, 17.856], [3.755, 2.369, 23.22], [5.005, 2.376, 21.636], [5.05, 4.124, 23.591], [5.051, 0.622, 23.591], [5.004, 5.879, 21.635], [6.698, 2.047, 15.207], [3.018, 7.584, 16.404], [10.488, 2.91, 12.565], [10.383, 0.71, 16.64], [3.28, 5.193, 16.375], [2.044, 5.567, 12.796], [8.764, 8.973, 13.488], [4.784, 0.081, 13.213], [7.268, 6.258, 14.457], [3.872, 5.55, 9.142], [9.008, 4.33, 19.563], [1.964, 2.026, 17.053], [8.467, 0.364, 15.387], [5.352, 6.712, 15.649], [7.745, 4.085, 15.826]]}, "structure_after_r2SCAN": {"cell_angstrom": [10.5, 10.5, 29.0], "elements": "O Si O Si O O O Si Si Si Si O O O O O O O Si O O O O O O O O Si Si O O O Si Si Si Si O O O O O Si O Si Si O O Si O O O Si Si Si O O Si O O O O O O O O O O Si Si O O Si O O O Hf Hf O O O O Hf Hf O O Hf O O O Hf Hf O Hf O O O O O O Hf Hf Hf O Hf Hf O O O O O O O O O Hf Hf Hf O O O O Hf Hf O O O Hf O O Hf O Hf Hf O Hf O O O O Hf O O O O Sr O Sr Sr Sr Li O Sr Sr Li O O O O O", "tags": "000111001000100001110011001000101100001100001110000111111100111110111110122111221122221221111121112222111211111111122221222222111121212122122222111111111111111", "positions_angstrom": [[5.39, 8.342, 5.987], [2.246, 3.444, 6.07], [2.34, 6.485, 8.055], [2.277, 8.854, 11.699], [8.884, 5.367, 10.671], [3.56, 8.288, 12.547], [1.194, 2.421, 5.353], [0.856, 8.887, 6.569], [7.758, 4.285, 10.222], [4.861, 2.137, 6.685], [2.404, 6.354, 6.425], [0.125, 1.775, 7.678], [9.655, 9.327, 10.619], [1.341, 10.381, 6.131], [5.27, 7.155, 8.302], [6.27, 3.005, 6.697], [5.158, 4.375, 8.545], [4.259, 1.503, 10.604], [2.714, 1.458, 11.036], [4.211, 6.182, 11.161], [3.773, 2.955, 5.778], [7.704, 4.504, 8.581], [6.108, 7.302, 12.637], [4.562, 4.19, 12.959], [3.962, 6.274, 6.057], [1.108, 8.76, 8.166], [2.403, 8.054, 10.289], [6.443, 4.4, 7.55], [5.823, 9.786, 6.6], [7.312, 9.922, 6.011], [7.552, 0.284, 10.482], [1.628, 7.661, 5.83], [4.887, 4.734, 11.489], [7.276, 1.768, 11.047], [0.986, 2.712, 8.658], [5.941, 8.342, 9.158], [6.418, 5.698, 6.558], [5.719, 9.681, 8.229], [2.551, 10.417, 11.492], [10.348, 0.651, 12.467], [4.353, 1.982, 8.236], [0.433, 1.247, 6.174], [5.031, 0.62, 6.127], [8.786, 10.09, 6.564], [10.019, 9.628, 12.221], [5.131, 8.563, 10.524], [0.863, 8.633, 12.415], [1.553, 7.498, 9.068], [9.752, 8.802, 6.301], [9.444, 0.815, 5.712], [1.853, 4.984, 5.735], [3.338, 3.226, 13.58], [10.464, 5.201, 10.326], [4.851, 7.558, 11.793], [2.525, 2.337, 12.409], [2.227, 4.232, 14.14], [8.178, 9.542, 14.665], [6.39, 2.55, 9.883], [0.121, 3.906, 9.305], [8.699, 10.322, 8.179], [7.534, 8.306, 9.426], [3.955, 3.876, 10.462], [6.467, 4.767, 11.143], [0.342, 6.59, 9.574], [1.658, 1.886, 9.892], [2.088, 3.343, 7.669], [0.772, 4.939, 11.666], [8.411, 9.685, 9.657], [4.804, 2.779, 9.545], [8.473, 2.912, 10.917], [6.697, 1.731, 12.51], [5.295, 6.881, 6.7], [6.564, 9.52, 14.47], [8.245, 0.755, 23.235], [7.917, 9.505, 21.421], [5.48, 5.898, 19.112], [9.266, 2.369, 19.324], [1.426, 7.806, 19.613], [10.686, 0.76, 23.184], [5.388, 9.512, 21.225], [1.554, 4.301, 19.589], [2.557, 8.029, 17.773], [1.555, 4.255, 21.71], [2.994, 4.254, 23.236], [5.436, 7.76, 23.183], [9.391, 6.005, 22.81], [7.758, 2.702, 18.033], [8.245, 4.255, 23.239], [2.668, 2.505, 21.422], [2.01, 2.519, 18.722], [8.074, 7.68, 17.665], [6.963, 5.959, 17.648], [8.353, 4.549, 17.314], [6.377, 0.708, 19.548], [2.995, 0.754, 23.236], [10.584, 2.621, 17.929], [4.051, 9.77, 17.625], [4.518, 4.444, 18.192], [7.917, 2.507, 21.423], [4.14, 6.005, 22.811], [4.14, 9.504, 22.81], [6.805, 4.257, 21.711], [6.501, 9.005, 17.329], [10.798, 5.985, 18.97], [10.621, 9.563, 19.186], [2.667, 9.505, 21.422], [5.604, 1.983, 16.847], [4.258, 7.55, 18.868], [6.734, 7.783, 19.553], [1.756, 6.187, 17.599], [4.142, 2.278, 14.574], [6.57, 4.248, 19.696], [9.27, 0.408, 18.731], [9.447, 7.916, 19.044], [5.691, 2.569, 18.815], [1.554, 0.755, 21.711], [9.391, 2.506, 22.812], [10.686, 4.261, 23.18], [10.64, 2.512, 21.226], [9.532, 6.159, 17.237], [8.246, 7.755, 23.236], [1.555, 7.756, 21.708], [9.39, 9.505, 22.811], [2.995, 7.754, 23.234], [10.639, 9.514, 21.224], [10.639, 6.014, 21.225], [5.49, 9.396, 19.05], [4.067, 10.2, 15.04], [1.361, 0.811, 19.613], [5.119, 8.597, 15.815], [2.667, 6.004, 21.422], [3.9, 1.085, 16.499], [6.805, 7.755, 21.71], [3.857, 1.741, 18.697], [6.804, 0.755, 21.71], [8.574, 8.368, 15.753], [7.918, 6.004, 21.424], [10.686, 7.76, 23.181], [1.108, 9.424, 17.453], [4.14, 2.504, 22.812], [5.39, 2.511, 21.228], [5.435, 4.259, 23.183], [5.436, 0.757, 23.182], [5.389, 6.014, 21.226], [6.955, 2.21, 14.931], [3.295, 7.69, 15.99], [10.486, 2.935, 12.827], [10.587, 0.805, 16.382], [3.585, 5.313, 16.067], [1.801, 5.624, 12.963], [8.891, 9.008, 13.236], [4.964, 0.101, 12.909], [7.629, 6.435, 14.19], [3.887, 5.571, 9.185], [9.358, 4.471, 19.178], [2.208, 2.076, 16.708], [8.686, 0.518, 15.026], [5.682, 6.778, 15.417], [8.27, 4.188, 15.356]]}, "run_times": ["melt and quench of 2 cells with the learned potential PET-MAD, 64 runs (159 atoms): 2,457 to 6,247 s each on 4 vCPUs (AMD EPYC, Intel Xeon).", "r²SCAN relaxation, 128 runs (159 atoms): 148 to 805 s each on 16 vCPUs (AMD EPYC, Intel Xeon).", "HSE06 single point, 4 runs (159 atoms): 485 to 818 s each on 16 vCPUs (AMD EPYC, Intel Xeon)."]}